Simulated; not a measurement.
{"formula": "Mg2SnGeN4", "space_group": "Pmn2_1", "property": "point defect", "of": {"defect": "Al on Ge's site"}, "method": {"name": "r²SCAN supercell at one k-point, searched from several starting structures in PBEsol, relaxed in VASP, given its energies by single points in our DFT code, corrected for its size, and set against HSE06's band edges", "program": "VASP 6.6.1 for the supercells' structures, with our DFT code for their energies, our DFT code for the band edges and the permittivity, and pydefect 0.10.1 for the correction", "known_error": "Twenty-four acceptors' levels were 0.26 eV from measured ones on average, and mostly too deep, and localised holes were up to 0.8 eV too deep; formation energies were 0.5 eV off for Schottky and Frenkel pairs, nearly all in halides, and a like calculation of neutral oxygen vacancies was 0.8 eV off. All those tests but the oxygen vacancies' had VASP's energies for the supercells, and not our DFT code's. The cells weren't relaxed again in our DFT code, which would usually change the energies only slightly. A capture's relaxation and emission peak are more sensitive to that."}, "notes": ["Charges from +1 to −1 were calculated, in a supercell of 64 atoms whose images lie 10.3 Å apart. There, at one mean-value k-point, away from Γ, VASP relaxed nine defect structures with PBEsol, and then, with r²SCAN, the best at each charge that the defect held. A relaxation stops, often at its first step in the second functional, once it is predicted to gain under 4 meV more in the first or 8 meV in the second, and that gain is counted. One that runs out of steps may have up to 50 meV left. The size correction (after Kumagai and Oba) uses a static permittivity of 7.9 to 9.9 by axis.", "The remaining notes are on the crystal's structure and ground state.", "The gap in r²SCAN is typically 20 to 30% too narrow, by our tests."], "caution": "Some of these results are doubtful; see the notes after them.", "values": {"host_band_gap_eV": 2.73, "stable_charges": [0, -1], "further_charges_may_be_stable": true, "transition_levels": [{"charges": "0/-1", "above_valence_band_eV": 0.91, "below_conduction_band_eV": 1.82, "kind": "hole localised at the defect"}], "formation_energy_with_fermi_level_at_valence_band_top_eV": {"0": 1.53, "-1": 2.44}, "formation_energy_with_fermi_level_in_mid_gap_eV": 1.08, "growth_for_these_energies": {"chemical_potentials_from_elements_at_0_K_eV": {"Al": -2.91, "Ge": -0.94}, "in_equilibrium_with": ["the phases into which the crystal would decompose, in its place", "elemental Sn", "solid MgGeN₂ from the Materials Project", "solid MgSnN₂ from the Materials Project", "solid AlN from the Materials Project", "solid Mg₃N₂ from the Materials Project"]}, "unpaired_electrons": {"0": 1, "-1": 0}, "capture_of_a_carrier": {"charge_before": 0, "captures": "electron", "zero_phonon_line_eV": 1.82, "relaxation_energy_eV": 0.5, "mean_phonon_energy_meV": 60, "huang_rhys_factor": 8.3, "classical_barrier_to_nonradiative_capture_eV": 0.87, "emission_peak_if_radiative_eV": 1.32, "emission_width_at_300_K_eV": 0.45}}, "structure": {"cell": {"a": 6.532, "b": 5.856, "c": 5.329}, "sites": [["Mg", "4b", 0.249, 0.1658, 0], ["Sn", "2a", 0, 0.3462, 0.4962], ["Ge", "2a", 0, 0.6665, 0.9935], ["N", "2a", 0, 0.364, 0.1066], ["N", "2a", 0, 0.6693, 0.6445], ["N", "4b", 0.2337, 0.824, 0.1063]], "relaxed_in": "r²SCAN", "starting_structure": "a calculated one from the Alexandria database"}, "ground_state": {"method": "r²SCAN", "program": "our DFT code", "energy_above_hull_meV_per_atom": 19, "magnetic_order": "none"}, "notes_on_the_results": {"notes": ["Aligned by the mean electrostatic potential, HSE06's valence-band top lies 0.59 eV below r²SCAN's, and its conduction-band bottom 0.17 eV above r²SCAN's, whose gap is 1.97 eV with the supercell's settings. These values leave out spin–orbit coupling, which hardly changes the ground state's gap. Unless it is said below, a deep level stays put while those edges move, so its depth changes by that edge's shift.", "The formation energies and levels are from single points in our DFT code with r²SCAN, at the same k-point, on the structures that VASP relaxed: the perfect cell's and the defect's at charges of +1, 0 and −1, and also as the trapped hole distorts it. The elements' energies are our DFT code's too, as the chemical potentials are. The structures, the spins, the orbitals that decide which states count and the relaxation that follows a capture are VASP's. So are r²SCAN's own gap and band edges above, and the energy by which the perfect crystal traps a carrier, which therefore compares only roughly with the energies here.", "At the level (0/−1) the hole is localised on a single N (one with 1 Al, 2 Mg and 1 Sn neighbours). Its energy is taken from the orbital that it empties, in the distorted cell with that orbital filled, since r²SCAN would spread it out, and moves with the valence-band top from r²SCAN to HSE06. It isn't known whether the defect can turn positive, since no starting structure put a second hole into the first one's distortion.", "At a charge of −1, it has 4 N at 1.89 Å, where Ge had 4 N at 1.87 Å. At a charge of 0 the defect has the localised hole. 52% of its orbital is on one N, with 20% in all on two more N nearby. The first N's bond to Al, of 1.89 Å, lengthens by 0.04 Å, its bond to Sn, of 2.04 Å, lengthens by 0.05 Å, and its 2 bonds to Mg, of 2.05 Å, lengthen by 0.09 Å.", "By these energies the crystal can't form from N₂ at 1000 K and 1 bar (−1.03 eV for N), so, of the growths that its competing phases allow, the one that needs the least of that gas is taken, whether or not it is the best. These energies put the crystal 19 meV per atom above its competing phases of other formulas, which is within the functional's error, so it is taken as level with them, which narrows the chemical potentials' range or fixes them.", "At a charge of 0 the defect can capture an electron from the conduction-band bottom, which frees 1.82 eV. The atoms then move, by 1.5 amu^½ Å in mass-weighted distance, and give 0.50 eV to phonons, so the emission peaks at 1.32 eV. Of that relaxation, 0.18 eV is the correction for the cell's size, mostly for the ions' polarisation beyond it. The motion and its forces are only those within the cell. By the forces that set off that motion, the phonons' mean energy is 60 meV, and so the Huang–Rhys factor is 8.3. That makes the band 0.41 eV wide at half its height in the cold, and 0.45 eV at 300 K. The two states' parabolas cross 0.87 eV up, which is the classical barrier to capture without light. Any error in HSE06's gap passes into these energies. Stiff modes rule the phonons' mean energy, so the Huang–Rhys factor is a lower bound. In our tests in GaN, this method's emission peaks were 0.15 to 0.9 eV too low.", "By this method a hole also traps itself in the perfect crystal, by perhaps 0.19 eV, so no more than the rest of its depth binds it to the defect.", "With the Fermi level less than 0.29 eV below the conduction-band bottom its energy is below zero, so it would form until it had pushed the Fermi level back.", "Only the nearest neighbours are listed, so longer bonds may be left out. HSE06 often makes so wide a gap too narrow, by a few tenths of an eV or, in the widest, by over 2 eV, so levels may lie further from one edge or both than is given, and one just inside the true gap may be missed. The edges' error also passes into the formation energies of charged states, and of those with a shallow or localised carrier."]}, "run_times": {"this_property": ["Our DFT code, r²SCAN single point, 6 runs: from 11 s (16 atoms, 48 k-points) to 46 s (64 atoms, 1 k-point, spin-polarised) on 4 vCPUs, summing to 2.3 min.", "Our DFT code, HSE06 single point with band energies (16 atoms, 54 k-points, bands at 2 k-points): 1.7 min on 16 vCPUs (AMD EPYC).", "Our DFT code, r²SCAN single point with band energies, 2 runs (16 atoms, 108 k-points): 14 s (bands at 4 k-points) and 23 s (bands at 14 k-points) on 4 vCPUs.", "Our DFT code, r²SCAN DFPT Γ-point phonons, permittivity and Born charges with their ground state (16 atoms, 72 k-points, further k-points of its own for the field's response): 74 s on 16 vCPUs (AMD EPYC).", "pydefect, finite-size charge corrections, 13 runs: 2 s each on 4 vCPUs, summing to 26 s.", "Its runs, timed or not, include those on the perfect crystal, and any on an element, but not those behind its hull of competing phases."]}}